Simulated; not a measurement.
{"formula": "BeO", "space_group": "P6_3/m", "property": "surface energy and band edges", "of": {"face": "(0 0 0 1)", "termination": "BeO, with BeO at 1.37 Å beneath it as cut"}, "method": {"name": "r²SCAN on a slab, with HSE06 for the band edges that are marked so", "program": "dft", "known_error": "In our tests on ten faces, ionisation energies were on average 0.4 eV off in HSE06 and 0.8 in r²SCAN, and up to 1.1 and 1.7 too low (MgO), and seven faces' affinities 0.3 and 0.4 eV off on average, and up to 0.9 and 1.2; the surface energy is untested."}, "notes": ["The band edges are the crystal's own, and leave out the face's states in the gap.", "The cut breaks 17.0 Be–O (1.63 Å) bonds per nm², for the two new faces together.", "The slab is bare and stoichiometric. A learned potential (PET-OMat) chose its cut and starting positions, from which r²SCAN relaxed it, with its middle held. A reconstruction may have been missed.", "The remaining notes are on the crystal's structure and ground state.", "The gap in r²SCAN is typically 20 to 30% too narrow, by our tests."], "caution": "Some of these results are doubtful; see the notes after them.", "values": {"surface_energy_J_per_m2": 1.35, "ionisation_energy_eV": 7.72, "electron_affinity_eV": 0.63, "ionisation_energy_hse06_eV": 8.52, "electron_affinity_hse06_eV": 0.21, "gap_at_face_eV": 6.65, "empty_surface_states_below_conduction_bottom_eV": 0.44, "tensile_surface_stress_averaged_over_directions_N_per_m": -0.2, "outer_atoms_move_out_from_slab_middle_A": {"Be": -0.17, "O": -0.01}}, "measured": ["Measured on BeO (P63mc): electron affinity 1.5 eV."], "structure": {"cell": {"a": 6.389, "c": 2.746}, "sites": [["Be", "6h", 0.0667, 0.4051, 0.25], ["O", "6h", 0.0907, 0.6866, 0.25]], "relaxed_in": "r²SCAN", "starting_structure": "a calculated one from the Alexandria database", "slab": {"atoms": 72, "thickness_A": 16.5, "surface_cell": {"a": 6.39, "b": 6.39, "gamma": 120.0}}}, "ground_state": {"method": "r²SCAN", "program": "dft", "energy_above_hull_meV_per_atom": 72, "magnetic_order": "none"}, "notes_on_the_results": {"notes": ["The lowest of the face's empty states lies only 1.07 eV under the vacuum level, and so may reach well outside the face.", "The gap is wider than any in our tests, so the band edges may be off by more than in those.", "The remaining notes are on the crystal's structure and ground state.", "The crystal lies 72 meV per atom above another structure of this formula, a measured one (COD 9008861) in space group P6_3mc."]}, "run_times": {"this_property": ["The learned potential PET-OMat, first guess at the structure, which DFT may not use (12 atoms): 8 s on 4 vCPUs (Intel Xeon).", "The learned potential PET-OMat, screening and relaxations of candidate slabs, 3 runs (at most 128 atoms): from 37 s (1 face) to 4.2 min (12 faces) on 16 vCPUs, summing to 7.0 min.", "r²SCAN relaxation in a fixed cell, 6 runs (cell with vacuum): from 6 s (24 atoms, 18 k-points, 4 steps) to 19 s (96 atoms, 9 k-points, 3 steps) on 16 vCPUs (AMD EPYC), summing to 62 s.", "r²SCAN single point, 7 runs: from 5 s (12 atoms, 144 k-points) to 14 s (24 atoms, 32 k-points, cell with vacuum) on 4 vCPUs (AMD EPYC), summing to 60 s.", "r²SCAN single point, 5 runs (cell with vacuum): from 7 s (36 atoms, 32 k-points) to 19 s (60 atoms, 12 k-points) on 16 vCPUs (AMD EPYC), summing to 59 s.", "r²SCAN single point with band energies, 3 runs (cell with vacuum): from 13 s (72 atoms, 16 k-points, bands at 8 k-points) to 29 s (96 atoms, 12 k-points, bands at 20 k-points) on 16 vCPUs (AMD EPYC), summing to 59 s.", "r²SCAN single point with band energies, 2 runs (12 atoms, bands at 1 k-point): 4 s (63 k-points) and 5 s (128 k-points) on 4 vCPUs (AMD EPYC).", "HSE06 single point with band energies (12 atoms, 63 k-points, bands at 2 k-points): 8 s on 16 vCPUs (AMD EPYC).", "HSE06 single point, 3 runs (cell with vacuum): from 10 s (48 atoms, 4 k-points) to 25 s (60 atoms, 4 k-points) on 16 vCPUs (AMD EPYC), summing to 46 s.", "Together these used 3.0 vCPU-hours.", "These runs were for 3 cuts of its faces together."]}}